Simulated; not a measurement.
{"formula": "Ce4YN5", "space_group": "I4/mmm", "property": "magnetic ground state among collinear orders", "method": {"name": "r²SCAN", "program": "dft", "known_error": "On compounds of Ce, Yb and the actinides in our tests, it told rightly whether a magnet has a net moment or is an antiferromagnet in 29 of 41, and gave moments to 30 of 43 that have no magnetic order. Its competing phases and elements may have used any of our builds. Put on one zero, their energies agreed within 0.13 meV per atom in nine of ten, but about one magnetic run in fifty ended in another state."}, "notes": ["The moments are spins alone, and a site's is that within a sphere whose radius is about 0.4 of its atom's shortest bond.", "A label such as Ce1 counts that element's sites, in the structure's order.", "r²SCAN leaves the 4f electron of trivalent Ce at the Fermi level, which can make an insulator a metal. A partly filled 4f shell has several states in r²SCAN, and a calculation can end in one that is up to 0.1 eV per atom above the lowest.", "r²SCAN can give a metal moments that are too large, or that the real one lacks, and can choose the wrong order.", "The moment on Ce is the spin alone, without the orbital moment, which opposes the spin and is usually larger."], "caution": "Some of these results are doubtful; see the notes after them.", "values": {"magnetic_order": "antiferromagnetic", "kind_of_order_is_decided_in_this_method": false, "net_moment_μB_per_formula_unit": 0.0, "site_moments_μB": {"Ce1": [0.58, -0.58], "Ce2": [0.56, -0.56], "N2": [0.05, -0.05], "N3": [0.05, -0.05]}, "list_of_orders": [{"order": "the ground state's order (spins opposed in none of the Ce1–Ce1 pairs at 3.57 Å, none at 3.58 Å, none of the Ce1–Ce2 pairs at 3.59 Å, all of the Ce2–Ce2 pairs at 4.95 Å, none of the Ce1–Ce1 pairs at 5.05 Å and none of the Ce2–Ce2 pairs at 5.05 Å)", "energy_meV_per_magnetic_atom": -1.2}, {"order": "spins opposed in none of the Ce1–Ce1 pairs at 3.57 Å, none at 3.58 Å, half of the Ce1–Ce2 pairs at 3.59 Å, all of the Ce2–Ce2 pairs at 4.95 Å, none of the Ce1–Ce1 pairs at 5.05 Å and none of the Ce2–Ce2 pairs at 5.05 Å", "energy_meV_per_magnetic_atom": 0.0}, {"order": "parallel spins", "energy_meV_per_magnetic_atom": 0}, {"order": "spins opposed in half of the Ce1–Ce1 pairs at 3.57 Å, half at 3.58 Å, half of the Ce1–Ce2 pairs at 3.59 Å, all of the Ce2–Ce2 pairs at 4.95 Å, all of the Ce1–Ce1 pairs at 5.05 Å and all of the Ce2–Ce2 pairs at 5.05 Å", "energy_meV_per_magnetic_atom": 9.2}]}, "structure": {"cell": {"a": 3.568, "c": 25.218}, "sites": [["Ce", "4e", 0, 0, 0.1995], ["Ce", "4e", 0, 0, 0.4019], ["Y", "2a", 0, 0, 0], ["N", "2b", 0, 0, 0.5], ["N", "4e", 0, 0, 0.0969], ["N", "4e", 0, 0, 0.3002]], "relaxed_in": "r²SCAN", "starting_structure": "a calculated one from the Alexandria database"}, "ground_state": {"method": "r²SCAN", "program": "dft", "energy_above_hull_meV_per_atom": 12}, "notes_on_the_results": {"notes": ["By their coarse meshes of k-points, the list's energies can be several meV off.", "The magnetic order is undecided, since the lowest states are too close to rank with confidence. One of them has a net moment of 1.4 μB per formula unit, and the values are for another. Spins are parallel out to 3.59 Å, and opposed in all of the Ce2–Ce2 pairs at 4.95 Å and in none of the Ce1–Ce1 pairs at 5.05 Å. The pairs that N bridges at over 140° are Ce–N–Ce at 4.95 Å (180°), all opposed; and Ce–N–Ce at 5.05 Å (179 to 180°) and 5.10 Å (180°), all parallel.", "This is the lowest state found from 25 collinear starts. The list's distances and energies, per Ce, are from rougher runs with fewer k-points, on the structure relaxed from parallel spins. With the full k-points, and relaxed only where that promised a gain, this state lies 1.1 meV per Ce below parallel spins. Relaxing this order promised next to no gain, so its structure is the one to which the parallel start relaxed. The list leaves out further states, from +1.5 up."]}}